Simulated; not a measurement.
{"formula": "Hf2TiB2", "space_group": "Immm", "property": "optical response and colour of a metal", "method": {"name": "r²SCAN", "program": "dft", "known_error": "In our tests on 21 metals, its reflectance near 633 nm missed the measured one by 4 percentage points in the median, but by 19 to 28 in copper, TiN and AuAl₂, and in an earlier test by 38 in VN."}, "notes": ["The spectrum is that of independent particles, without local fields or spin–orbit coupling. The free electrons' damping isn't calculated, but taken as 0.1 eV. The transitions between bands are smeared by 0.1 eV, and their lifetimes, which would smooth peaks and dips, are left out.", "A reflectance is a flat surface's at normal incidence, and the colour is that of its mirror reflection in daylight. They and ε are means over polarisations. The film is free-standing and has that mean ε, and the sunlight is AM1.5G. The sphere is far smaller than the wavelength, and a value for a range is a mean over photon energy.", "The lowest plasmon is taken as the first energy at which ε₁ rises through zero with an ε₂ under 2, or under 5 if that zero is sharp. The strongest peak of energy loss can lie far higher. Over 8 eV ε₁ often grazes zero, so the plasmon can be many eV wide, and another zero could have counted. Its energy hasn't been tested against measurement."], "structure": {"cell": {"a": 3.371, "b": 5.066, "c": 8.099}, "sites": [["Hf", "4i", 0, 0, 0.303], ["Ti", "2b", 0, 0.5, 0.5], ["B", "4g", 0, 0.3186, 0]], "relaxed_in": "r²SCAN", "starting_structure": "a calculated one from the Alexandria database"}, "values": {"unscreened_plasma_energy_of_free_electrons_eV": 2.97, "least_unscreened_plasma_energy_over_polarisations_eV": 2.51, "polarisation_of_plasmon_and_onset": "along b", "lowest_plasmon_eV": 19.55, "interband_onset_eV": null, "reflectance_percent": {"450 nm": 48, "550 nm": 53, "633 nm": 51, "650 nm": 52}, "permittivity_at_633_nm": {"ε1": 6.1, "ε2": 19}, "interband_ε2": {"0.5 eV": 61, "0.75 eV": 43, "1 eV": 36, "1.25 eV": 29, "1.5 eV": 24, "2 eV": 19, "3 eV": 13, "5 eV": 7.9}, "colour_CIELAB": {"L*": 78, "a*": -5, "b*": 4, "C*": 6}, "sunlight_absorbed_by_an_opaque_piece_percent": 45, "daylight_through_a_10_nm_film_percent": 22, "width_of_hyperbolic_range_eV": 0.0, "absorption_of_a_small_sphere_in_water_um2_per_um3": {"400 to 700 nm": 15, "700 to 1350 nm": 4.4}, "mean_interband_ε2_from_800_to_2500_nm": 37}, "ground_state": {"method": "r²SCAN", "program": "dft", "energy_above_hull_meV_per_atom": 74, "magnetic_order": "none"}, "notes_on_the_results": {"notes": ["The free electrons' plasma energy is 2.97 eV (2.6 along a, 3.6 along b and 2.5 along c). The plasmon is given for light polarised along b, where the crystal conducts best. That polarisation's ε₁ first rises through zero at 0.39 eV, but with an ε₂ of 114 that is too damped to count as a plasmon. The lowest zero that is sharp, or has little loss, is the plasmon at 19.55 eV.", "For light polarised along b, the ε₂ of the transitions between bands is already over 1 at 0.3 eV, the lowest energy that is looked at, so no onset is given. A clear window, in which it stays under 1 just above the plasmon, is looked for only where the plasmon lies under 5 eV.", "At 633 nm, by axis, ε is 17 + 24i along a, −4.6 + 15i along b and 6.3 + 17i along c. Depending on the polarisation, it reflects 52% along a, 56% along b and 47% along c, a contrast of 9 points.", "The absorption of a small sphere of it in water has no strong, clear peak between 0.5 and 5 eV, but rises to 50 μm² per μm³ by 5 eV. The sphere's plasmon needs ε₁ near −3.5 and a small ε₂.", "From 0.34 eV to 2.95 eV, ε₁ is negative for one polarisation and positive for another, and that is the widest of several such stretches. But to count as hyperbolic it has to be larger in size than ε₂ in both, and no such range is 0.05 eV wide. Within that stretch it comes nearest at 1.74 eV, where ε is 13 + 17i along a, −12 + 16i along b and 6.1 + 20i along c."]}, "run_times": {"this_property": ["r²SCAN single point with independent-particle optics (5 atoms, 864 k-points, 432-point k-mesh for the optics, 74 bands, k·p interpolation between the k-points): 30 s on 4 vCPUs (AMD EPYC)."]}}